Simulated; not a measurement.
{"formula": "AlSb", "space_group": "F-43m", "property": "relaxed structure and ground state", "method": {"name": "BLYP", "program": "dft", "in_general": "The crystal is relaxed with density functional theory in a plane-wave PAW code, using BLYP, a GGA functional, with spin. DFT starts from a learned potential's guess (PET-MAD or PET-OMat) where that lies near the starting structure, and from the starting structure too where the guess goes far. A few collinear magnetic orders are tried wherever a moment survives, and the relaxation keeps the starting symmetry unless such an order lowers it. All this is at 0 K, for perfectly ordered crystals, without zero-point energy, spin–orbit coupling, a Hubbard U or long-range dispersion forces."}, "structure": {"cell": {"a": 6.315}, "sites": [["Al", "4a", 0, 0, 0], ["Sb", "4c", 0.25, 0.25, 0.25]], "relaxed_in": "BLYP", "starting_structure": "a measured one from the Crystallography Open Database", "before_relaxation": {"space_group": "F-43m", "cell": {"a": 6.126}, "sites": [["Al", "4a", 0, 0, 0], ["Sb", "4c", 0.25, 0.25, 0.25]]}}, "values": {"volume_Å3_per_atom": 31.49, "density_g_per_cm3": 3.92, "formation_energy_eV_per_atom": -0.387, "band_gap_eV": 0.88, "least_direct_gap_eV": 0.88, "magnetic_order": "none"}, "measured": ["Measured at an unlisted temperature: a = 6.135 Å (Wyckoff, Crystal Structures, volume 1, 1963; COD 9008832). The relaxed volume is 9.1% larger.", "The calculation began from the structure of COD 1010152 (Owen and Preston, Proceedings of the Physical Society of London, 1923, doi:10.1088/1478-7814/36/1/339)."], "notes_on_the_results": {"notes": ["Relaxed AlSb: space group F-43m, 2 atoms in the primitive cell, 31.49 Å³ per atom, 3.92 g/cm³", "Neighbours: Al has 4 Sb at 2.73 Å [tetrahedron]. Sb has 4 Al at 2.73 Å [tetrahedron].", "Formation energy: −0.387 eV per atom, from fcc Al (space group Fm-3m) and rhombohedral Sb (space group R-3m).", "Magnetism: no moments survive from a start with parallel spins.", "Band gap (BLYP): 0.88 eV, direct, at Γ."]}, "run_times": {"this_calculation": ["BLYP single point, 2 runs (2 atoms): 1 s (9×9×9 k-mesh) and 2 s (6×6×6 k-mesh, spin-polarised) on 4 vCPUs (Intel Xeon).", "BLYP relaxation, 2 runs (2 atoms): 2 s (7×7×7 k-mesh, 2 steps) and 3 s (6×6×6 k-mesh, 5 steps) on 4 vCPUs (Intel Xeon).", "BLYP single point with band energies, 3 runs (2 atoms, 7×7×7 k-mesh): from 1 s (bands at 9 k-points) to 2 s (bands at 72 k-points) on 4 vCPUs (Intel Xeon), summing to 4 s.", "Together these used 48 vCPU-seconds."]}}